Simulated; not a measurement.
{"formula": "IrPTe", "space_group": "Pca2_1", "property": "spin–orbit splittings at the band edges", "method": {"name": "r²SCAN with spin–orbit coupling", "program": "dft", "known_error": "In our tests on 11 semiconductors with no atom heavier than tellurium, r²SCAN's split-off energies were typically 5% under the measured ones (in Carrier and Wei, arXiv:cond-mat/0403409), while its gaps are usually too narrow, and its spin splittings have had only one test against measurement (Sakano et al., arXiv:1205.3005)."}, "notes": ["The bands, and so the gap, were made self-consistent with spin–orbit coupling, with no atom moved.", "Coordinates of k are in the reciprocal axes of the conventional cell."], "caution": "The crystal's structure or ground state is in some doubt; see the notes after the results.", "structure": {"cell": {"a": 6.064, "b": 6.101, "c": 6.055}, "sites": [["Ir", "4a", 0.0201, 0.2228, 0], ["P", "4a", 0.122, 0.1185, 0.3703], ["Te", "4a", 0.1163, 0.6409, 0.1086]], "relaxed_in": "r²SCAN", "starting_structure": "a calculated one from the Alexandria database"}, "values": {"r²SCAN_gap_without_the_coupling_eV": 0.94, "r²SCAN_gap_with_the_coupling_eV": 0.87, "valence_top_at": "near k = (0.4, 0.4, 0)", "conduction_bottom_at": "near k = (0, 0.02, 0)", "valence_spin_splitting_meV": 130, "conduction_spin_splitting_meV": 7, "conduction_spin_splitting_coefficient_α_eV_Å": 0.18}, "ground_state": {"method": "r²SCAN", "program": "dft", "energy_above_hull_meV_per_atom": 5, "magnetic_order": "none"}, "notes_on_the_results": {"notes": ["Without the coupling, neither edge is a threefold level that lies clear of the other bands, so no split-off energy is given.", "Spins at the valence edge: the band's two branches lie 130 meV apart. The edge lies 0.152 Å⁻¹ from the zone-boundary point k = (0.5, 0.5, 0), where time reversal makes them meet, and 107 meV higher than the band there. The mean of the two branches is higher at the edge too, and without the coupling the edge already lies 0.13 Å⁻¹ from that point. So it has been moved by something besides the splitting, and no linear coefficient describes it. Close to that point the band's branches part by 2αk, with α of 1.48 eV Å along [1 0 0] and next to nothing across it, which doesn't count as the edge's.", "Spins at the conduction edge: the band's two branches lie 7.5 meV apart. The edge lies 0.021 Å⁻¹ from Γ, where time reversal makes them meet, and 1.5 meV lower than the band there. Near Γ they part by 2αk, with a linear coefficient α of 0.18 eV Å along [0 1 0], 0.08 along [1 0 0], and next to nothing at right angles to both. The spins circle round the point at right angles to k, in Rashba's pattern. Their component along any one axis makes up at most 84% of their squared length, with each direction of k weighted by its splitting squared. Rashba's pattern makes up 86% of the spins' squared length, with the same weights.", "The remaining notes are on the crystal's structure and ground state.", "Without spin–orbit coupling, a narrow gap in r²SCAN of a compound of Sb, Te, Hg or Tl can be too wide as well as too narrow."]}, "run_times": {"this_property": ["r²SCAN+SOC single point with band energies (12 atoms, 96 k-points, with a search for the band edges over many further k-points): 36 s on 16 vCPUs (AMD EPYC)."]}}